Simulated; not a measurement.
{"formula": "Zr3Ni5", "space_group": "Cmcm", "property": "plasma frequency and Fermi velocity", "method": {"name": "r²SCAN", "program": "The DFT code and BoltzTraP2 26.3.1", "known_error": "In our tests on 28 metals, its plasma frequencies missed the measured ones by 13% in the median and were mostly too high, most of all in the magnets Fe and FeSn, at 1.7 and 2.6 times the measured."}, "notes": ["BoltzTraP2 interpolated the bands from 7400 irreducible k-points. The sums over the Fermi surface are at 300 K, without spin–orbit coupling. The plasma frequency is Drude's, unscreened. All electrons are taken to have one mean free path λ, which isn't calculated. Correlations that make electrons heavier are left out."], "structure": {"cell": {"a": 8.246, "b": 6.401, "c": 8.944}, "sites": [["Zr", "4c", 0, 0.1507, 0.25], ["Zr", "8e", 0.2983, 0, 0], ["Ni", "4c", 0, 0.5503, 0.25], ["Ni", "8f", 0, 0.1749, 0.5575], ["Ni", "8g", 0.2146, 0.7955, 0.25]], "relaxed_in": "r²SCAN", "starting_structure": "a calculated one from the Alexandria database"}, "values": {"plasma_frequency_eV": 2.33, "rms_fermi_velocity_1e5_m_per_s": 2.18, "resistivity_times_mean_free_path_1e-16_ohm_m2": 21.1, "lowest_plasma_frequency_eV": 2.15, "highest_plasma_frequency_eV": 2.5, "resistivity_times_mean_free_path_along_best_axis_1e-16_ohm_m2": 18.5, "resistivity_times_mean_free_path_along_worst_axis_1e-16_ohm_m2": 24.2}, "ground_state": {"method": "r²SCAN", "program": "dft", "energy_above_hull_meV_per_atom": 33, "magnetic_order": "none"}, "notes_on_the_results": {"notes": ["The plasma frequency is 2.50 eV along c, 2.33 along a and 2.15 along b, with a root mean square of 2.33. On their own k-mesh, these sums have 0.65 states per eV and atom at the Fermi level.", "The resistivity times λ is 18.5 × 10⁻¹⁶ Ω m² along c, 21.3 along a and 24.2 along b, with a harmonic mean of 21.1."]}, "run_times": {"this_property": ["r²SCAN single point with band energies, 27 runs (16 atoms, 192 k-points): from 17 s (bands at 69 k-points) to 68 s (bands at 617 k-points) on 16 vCPUs (AMD EPYC), summing to 18 min.", "BoltzTraP2, band interpolation and Boltzmann transport, 5 runs (16 atoms, 10 bands): from 3 s (69 irreducible k-points) to 52 s (2,700 irreducible k-points) on 4 vCPUs (AMD EPYC), summing to 72 s.", "BoltzTraP2, band interpolation and Boltzmann transport (16 atoms, 10 bands, 7,400 irreducible k-points): 3.7 min on 32 vCPUs (AMD EPYC).", "Together these used 6.7 vCPU-hours."]}}